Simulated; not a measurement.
{"formula": "Hf4FeNi", "space_group": "I422", "property": "orbital make-up of the electronic states", "method": {"name": "r²SCAN, with Löwdin's projections of the states", "program": "our DFT code", "known_error": "In our tests on 61 crystals, our DFT code and VASP agreed within 0.05 eV on a centre and 1 point on a share nine times in ten, but another choice of orbitals often changes a share by 10 to 60% of itself, and typically moves a centre by 0.1 eV, or by 0.3 for an early metal's d and 0.7 for a metal's p."}, "notes": ["Our DFT code projects the states on free atoms' orbitals, made orthogonal by Löwdin's method, and our own script averages over energy, so counts and shares are approximate.", "A shell's centre is the mean energy of the middle 80% of its filled states, over all its element's atoms, and its marks are the means around their 10% and 90% points. Its count includes its share of the bonds, so a formally empty shell has one too.", "Energies are from the Fermi level, and states are counted down to −12 eV, or −17 for Hf 5d. A shell may have gaps between its marks, so its centre is a mean and needn't be a level. Weight in a distant band can pull a mark far out, and the centre too.", "Densities of states are of both spins, and are converged to about 5%, except beside narrow peaks and in dips. Those at the Fermi level are averaged over about 0.1 eV, so beside a steep edge they take in its tail.", "The rest of the states lies in shells that aren't named, such as most elements' outer s, or in no orbital, as between the atoms. Most metals' empty p shells aren't projected on, so their neighbours' counts and shares take in part of that weight.", "These states are calculated without spin–orbit coupling, which would split Hf 5d.", "The remaining notes are on the crystal's structure and ground state.", "r²SCAN puts the magnetic metals Cr, Fe and Co too low in energy beside many of their compounds, so one that has been made can seem unstable, most of all where that element is among its competing phases.", "r²SCAN can give a metal moments that are too large, or that the real one lacks, and can choose the wrong order."], "structure": {"cell": {"a": 6.273, "c": 5.502}, "sites": [["Hf", "8j", 0.1736, 0.6736, 0.25], ["Fe", "2a", 0, 0, 0], ["Ni", "2b", 0, 0, 0.5]], "relaxed_in": "r²SCAN", "starting_structure": "a calculated one from the Alexandria database"}, "values": {"filled_shells": {"Hf 5d": {"electrons_per_atom": 3.1, "centre_eV": -1.83, "lower_mark_eV": -3.9, "upper_mark_eV": -0.3}, "Fe 3d": {"electrons_per_atom": 6.9, "centre_eV": -1.82, "lower_mark_eV": -3.2, "upper_mark_eV": -0.6}, "Ni 3d": {"electrons_per_atom": 8.7, "centre_eV": -2.59, "lower_mark_eV": -3.5, "upper_mark_eV": -1.4}}, "states_at_the_fermi_level_per_eV_per_atom": 0.96, "mean_states_per_eV_per_atom_in_ranges_from_the_fermi_level": {"−1.5 to 0 eV": 1.17, "−0.3 to 0 eV": 1.06, "0 to 0.3 eV": 0.73, "0 to 1.5 eV": 1.01}, "shares_at_the_fermi_level_percent": {"Hf 5d": 63, "Fe 3d": 15, "Ni 3d": 9, "the rest": 13}, "states_at_the_fermi_level_per_eV_per_atom_of_its_element": {"Hf 5d": 0.9, "Fe 3d": 0.89, "Ni 3d": 0.5}}, "ground_state": {"method": "r²SCAN", "program": "our DFT code", "energy_above_hull_meV_per_atom": 70, "magnetic_order": "antiferromagnetic"}, "notes_on_the_results": {"notes": ["Within 1.5 eV of the Fermi level the density of states, per eV and atom and averaged over about 0.1 eV, is highest (1.32) at −1.40 eV. Within 1.5 eV of the Fermi level it is lowest (0.63) at +0.20 eV."]}, "run_times": {"this_property": ["Our DFT code, r²SCAN single point with density of states (12 atoms, 256 k-points, 1,568-point k-mesh for the density of states, spin-polarised): 2.9 min on 16 vCPUs (AMD EPYC)."]}}